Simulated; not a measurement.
{"formula": "Ru5Pt", "space_group": "P-62m", "property": "surface energy and work function", "of": {"face": "(1 0 -1 0)", "terminations": ["2 Ru, with 2 Ru at 1.33 Å beneath it as cut", "RuPt, with 2 Ru at 1.37 Å beneath it as cut"]}, "method": {"name": "r²SCAN on a slab", "program": "dft", "known_error": "In our r²SCAN tests, work functions were 0.2 eV too low on average and up to 0.7 (37 faces of 16 crystals), and five elements' mean surface energies within 21% of measurement; compounds' are untested."}, "notes": ["The surface stress is rough: in our test on one face of a metal, it went from 0.8 to 1.9 N/m with the mesh and the thickness.", "The cut breaks 34.5 Ru–Ru (2.65 to 2.77 Å) and 24.7 Ru–Pt (2.68 to 2.72 Å) bonds per nm², for the two new faces together.", "The slab's two sides differ, so its energy and stress are their means, and any pair of numbers is in the order of the terminations.", "The slab is bare and stoichiometric. A learned potential (PET-OMat) chose its cut and starting positions, from which r²SCAN relaxed it, with its middle held. A reconstruction may have been missed, and no other thickness was tried.", "The values leave out spin–orbit coupling."], "values": {"mean_surface_energy_J_per_m2": 3.34, "work_function_eV": [4.51, 4.7], "mean_tensile_surface_stress_averaged_over_directions_N_per_m": 2.9, "outer_atoms_move_out_from_slab_middle_A": [{"Ru": -0.11}, {"Ru": -0.15, "Pt": -0.04}]}, "structure": {"cell": {"a": 4.705, "c": 4.307}, "sites": [["Ru", "2c", "1/3", "2/3", 0], ["Ru", "3g", 0.3401, 0, 0.5], ["Pt", "1a", 0, 0, 0]], "relaxed_in": "r²SCAN", "starting_structure": "a calculated one from the Alexandria database", "slab": {"atoms": 24, "thickness_A": 16.3, "surface_cell": {"a": 4.31, "b": 4.71, "gamma": 90.0}}}, "ground_state": {"method": "r²SCAN", "program": "dft", "energy_above_hull_meV_per_atom": 19, "magnetic_order": "none"}, "notes_on_the_results": {"notes": ["Another cut of this face gives 3.29 J/m²."]}, "run_times": {"this_property": ["The learned potential PET-OMat, first guess at the structure, which DFT may not use (6 atoms): 9 s on 4 vCPUs (AMD EPYC).", "The learned potential PET-OMat, screening and relaxations of candidate slabs, 3 runs (at most 112 atoms): from 32 s (1 face) to 1.9 min (13 faces) on 16 vCPUs, summing to 3.0 min.", "r²SCAN relaxation in a fixed cell, 6 runs (cell with vacuum): from 19 s (24 atoms, 64 k-points, 4 steps) to 5.2 min (60 atoms, 32 k-points, 5 steps) on 16 vCPUs, summing to 10 min.", "r²SCAN single point, 8 runs: from 13 s (24 atoms, 144 k-points, cell with vacuum) to 83 s (60 atoms, 60 k-points, cell with vacuum) on 16 vCPUs, summing to 7.7 min.", "r²SCAN single point, 3 runs (6 atoms): from 40 s (2,304 k-points) to 4.3 min (2,376 k-points) on 4 vCPUs (Intel Xeon), summing to 7.5 min.", "Together these used 6.1 vCPU-hours.", "These runs were for 6 cuts of its faces together."]}}